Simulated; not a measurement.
{"formula": "Ba2Y2Zn8O13", "space_group": "Cm", "property": "Bader charges", "method": {"name": "r²SCAN, with Bader's analysis of the density", "program": "our DFT code", "known_error": "In our tests on over 100 crystals, our DFT code's and VASP's mean charges of an element differed by 0.01 e in the median, and by about 0.3 e at most, in perchlorates, where our DFT code's match a calculation with all the electrons."}, "notes": ["Sites are numbered by element in the order of the structure's list, and are given only where an element's atoms differ by 0.05 e or more.", "A Bader charge is not an oxidation state: in a salt it's usually smaller, and in an alloy it also counts how the atoms share the space.", "Our own script averages the atoms' charges, and gives any maximum of the density on a bond between two like atoms of a non-metal or metalloid to those atoms.", "The remaining notes are on the crystal's structure and ground state.", "The gap of an oxide of Zn, Cd, In or tetravalent Sn in r²SCAN is often half the real one."], "caution": "The crystal's structure or ground state is in some doubt; see the notes after the results.", "values": {"mean_charges_e": {"Ba": 1.59, "Y": 2.22, "Zn": 1.24, "O": -1.35}, "charges_of_unlike_sites_e": {"Y1": 2.19, "Y2": 2.25, "Zn1": 1.17, "Zn2": 1.26, "Zn3": 1.18, "Zn4": 1.24, "Zn5": 1.26, "Zn6": 1.26, "O1": -1.35, "O2": -1.36, "O3": -1.29, "O4": -1.29, "O5": -1.35, "O6": -1.36, "O7": -1.34, "O8": -1.38, "O9": -1.35}, "mean_basin_volumes_Å3": {"Ba": 24.7, "Y": 13.4, "Zn": 11.3, "O": 14.5}}, "structure": {"cell": {"a": 10.97, "b": 6.388, "c": 10.146, "beta": 90.23}, "sites": [["Ba", "2a", 0, 0, 0], ["Ba", "2a", 0.3312, 0, 0.4948], ["Y", "2a", 0.3061, 0, 0.1337], ["Y", "2a", 0.9953, 0, 0.6271], ["Zn", "2a", 0.5038, 0, 0.785], ["Zn", "2a", 0.6582, 0, 0.5516], ["Zn", "2a", 0.6858, 0, 0.065], ["Zn", "2a", 0.8381, 0, 0.3066], ["Zn", "4b", 0.0712, 0.2502, 0.3147], ["Zn", "4b", 0.2509, 0.2391, 0.8078], ["O", "2a", 0.1717, 0, 0.281], ["O", "2a", 0.1905, 0, 0.7101], ["O", "2a", 0.6616, 0, 0.2515], ["O", "2a", 0.674, 0, 0.7493], ["O", "2a", 0.8258, 0, 0.4964], ["O", "4b", 0.0486, 0.2704, 0.5032], ["O", "4b", 0.2091, 0.2314, -0.0024], ["O", "4b", 0.4174, 0.2591, 0.2154], ["O", "4b", 0.4294, 0.2631, 0.7912]], "relaxed_in": "r²SCAN", "starting_structure": "a calculated one from the Materials Project"}, "ground_state": {"method": "r²SCAN", "program": "our DFT code", "energy_above_hull_meV_per_atom": 45, "magnetic_order": "none"}, "notes_on_the_results": {"notes": ["The remaining notes are on the crystal's structure and ground state.", "The crystal's relaxation moved far from the starting structure."]}, "run_times": {"this_property": ["Our DFT code, r²SCAN single point with Bader charges (25 atoms, 120 k-points): 31 s on 16 vCPUs (AMD EPYC)."]}}